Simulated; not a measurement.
{"formula": "CsNaAl2I8", "space_group": "P-3", "property": "electric field gradients and quadrupole couplings", "method": {"name": "r²SCAN+rVV10", "program": "dft", "known_error": "In our tests on 74 crystals, 83 quadrupole couplings of various elements lay typically 10% from the measured ones, and within 25% four times in five, though small ones can be far off."}, "notes": ["The gradients are for atoms at rest. Vzz is the tensor's principal value of largest size. A coupling is the size of eQVzz/h, for the isotope's tabulated quadrupole moment Q (Stone, IAEA, INDC(NDS)-0833, 2021). A site's number counts its element's sites in the structure's order.", "Spin–orbit coupling is left out, which can move the gradients at and beside I. In our tests it moved some heavy elements' by next to nothing, and Bi's in Bi₂Se₃ by over half.", "The remaining notes are on the crystal's structure and ground state.", "The gap of a halide in r²SCAN+rVV10 is typically 25 to 35% too narrow, by our tests.", "With spin–orbit coupling a gap in r²SCAN+rVV10 is usually too narrow, so it needn't be nearer the real one than the gap without."], "values": {"sites": {"Cs": {"Vzz_1e21_V_per_m2": 0.41, "asymmetry": 0.0, "isotope": "133Cs", "quadrupole_coupling_size_MHz": 0.034, "highest_NQR_line_MHz": 0.007}, "Na": {"Vzz_1e21_V_per_m2": -0.071, "asymmetry": 0.0, "isotope": "23Na", "quadrupole_coupling_size_MHz": 0.178, "highest_NQR_line_MHz": 0.089}, "Al": {"Vzz_1e21_V_per_m2": -0.186, "asymmetry": 0.0, "isotope": "27Al", "quadrupole_coupling_size_MHz": 0.661, "highest_NQR_line_MHz": 0.198}, "I1": {"Vzz_1e21_V_per_m2": 43.4, "asymmetry": 0.0, "Vzz_axis": "along c (towards a neighbouring Al)", "isotope": "127I", "quadrupole_coupling_size_MHz": 723, "highest_NQR_line_MHz": 217}, "I2": {"Vzz_1e21_V_per_m2": 43.7, "asymmetry": 0.06, "Vzz_axis": "towards a neighbouring Al", "isotope": "127I", "quadrupole_coupling_size_MHz": 727, "highest_NQR_line_MHz": 218}}}, "structure": {"cell": {"a": 7.337, "c": 10.6}, "sites": [["Cs", "1a", 0, 0, 0], ["Na", "1b", 0, 0, 0.5], ["Al", "2d", "1/3", "2/3", 0.2456], ["I", "2d", "1/3", "2/3", 0.0061], ["I", "6g", -0.0029, 0.3417, 0.3201]], "relaxed_in": "r²SCAN+rVV10", "starting_structure": "a calculated one from the Alexandria database"}, "ground_state": {"method": "r²SCAN+rVV10", "program": "dft", "energy_above_hull_meV_per_atom": 1, "magnetic_order": "none"}, "notes_on_the_results": {"notes": ["By Löwdin's projections, I1's p orbital along the axis of Vzz holds 1.54 electrons, and the two across it 1.86 each on average; I2's p orbital along the axis of Vzz holds 1.55 electrons, and the two across it 1.89 each on average. These counts move charge from anions to cations, so they compare only between sites with like neighbours, and to about 0.03 electron. In our tests such counts followed large changes of a gradient, but not always those of about 10%."]}, "run_times": {"this_property": ["r²SCAN+rVV10 single point with electric field gradients (12 atoms, 81 k-points): 30 s on 4 vCPUs (Intel Xeon).", "r²SCAN+rVV10 single point (12 atoms, 81 k-points): 45 s on 4 vCPUs (Intel Xeon).", "Together these used 5.0 vCPU-minutes."]}}